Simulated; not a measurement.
{"formula": "TaO2At", "space_group": "Cmcm", "property": "relaxed structure and formation energy", "method": {"name": "r²SCAN+rVV10", "program": "our DFT code", "known_error": "On layered crystals in our tests, it missed measured formation enthalpies by 0.08 eV per atom and volumes by 1.9% on average."}, "notes": ["A learned potential took the relaxation's first steps, and DFT finished it. No distortion of lower symmetry was looked for, except any that an order of spins or orbitals brings, so the crystal may be unstable against one.", "The values with spin–orbit coupling rest on a further run, with no atom moved. All the others leave it out. In our tests on six compounds, our DFT code and VASP differed by 0.01 eV per atom on average in the coupling's effect on the formation energy.", "The hull is built from a list of measured and predicted phases of these elements, in the same method. Most of those were relaxed by a learned potential and then loosely by DFT, which in a few left the potential's cell as it was.", "A label such as O1 counts that element's sites, in the structure's order.", "The formation energy is relative to bcc Ta, O₂ molecules and solid At₂ (a calculated form, as the solid has never been made).", "Our list of phases has no other structure of this formula, so none was compared.", "Nearly all the compounds of At from which the hull is built are copies of like elements' compounds, so a missing competing phase is likelier than usual.", "Spin–orbit coupling, left out unless a result names it, is strong in At. In our r²SCAN tests it raised four astatides' formation energies by 0.2 eV per At atom, lowered KAtF₄'s by as much, and narrowed the astatides' gaps by up to 0.9 eV.", "Astatine has no stable isotope, so this crystal is radioactive.", "Its two gaps alone don't show whether spin–orbit coupling has inverted the bands."], "caution": "Some of these results are doubtful; see the notes after them.", "structure": {"cell": {"a": 3.85, "b": 21.5, "c": 3.814}, "sites": [["Ta", "4c", 0, 0.0639, 0.25], ["O", "4c", 0, 0.5706, 0.25], ["O", "4c", 0, 0.9688, 0.25], ["At", "4c", 0, 0.8259, 0.25]], "relaxed_in": "r²SCAN+rVV10", "before_relaxation": {"source": "a guess, made by putting other elements into another crystal's structure, with its cell estimated from like compounds, by learned potentials and a fit to DFT's volumes", "space_group": "Cmcm", "cell": {"a": 3.843, "b": 21.77, "c": 3.836}, "sites": [["Ta", "4c", 0, 0.0627, 0.25], ["O", "4c", 0, 0.5704, 0.25], ["O", "4c", 0, 0.9694, 0.25], ["At", "4c", 0, 0.8263, 0.25]]}}, "values": {"formation_energy_eV_per_atom": -2.281, "energy_above_hull_meV_per_atom": 0, "band_gap_eV": 0.4, "gap_is_direct": false, "least_direct_gap_eV": 0.82, "density_g_per_cm3": 8.9, "volume_Å3_per_atom": 19.73, "magnetic_order": "none", "formation_energy_with_spin_orbit_eV_per_atom": -2.241, "band_gap_with_spin_orbit_eV": 0.39, "least_direct_gap_with_spin_orbit_eV": 0.39, "dimensions_of_bonding": 2, "is_polar": false, "nearest_neighbours_Å": {"Ta–O": 1.93, "Ta–At": 3.04}, "neighbours": {"Ta": "5 O (2 at 1.93, 2 at 2.03 and 1 at 2.05 Å) and 2 At at 3.04 Å [TaO₅At₂ pentagonal bipyramid]", "O1": "2 Ta at 1.93 Å (172° apart)", "O2": "3 Ta (2 at 2.03 and 1 at 2.05 Å)", "At": "2 Ta at 3.04 Å (78° apart)"}, "shortest_distances_of_other_pairs_Å": {"Ta–Ta": 3.35}, "lowest_mixture_of_other_formulas": [{"formula": "Ta2O5", "space_group": "C2/c", "share_of_atoms": 0.7, "formation_energy_eV_per_atom": -3.132, "structure_is_by_analogy": true}, {"formula": "TaAt5", "space_group": "Pnma", "share_of_atoms": 0.3, "formation_energy_eV_per_atom": -0.26, "structure_is_by_analogy": true}], "energy_above_that_mixture_meV_per_atom": -11}, "notes_on_the_results": {"notes": ["With a gap as narrow as this crystal's, r²SCAN+rVV10 can put the wrong valley lowest, as it does in Ge.", "Through its 5 O, Ta shares edges with 2 Ta, and corners with 4 Ta (Ta–O–Ta 140 to 172°). That count leaves out At.", "The strongest bonds, judged by their lengths, form layers, and the shortest contact between those is At–At at 4.24 Å.", "No lower state came from starting with parallel or opposed spins.", "The band gap is indirect, from a point near k = (0, 1, 0.4) to Γ. The least direct gap lies at Γ. Here k is in the reciprocal axes of the conventional cell.", "In r²SCAN+rVV10, a gap as narrow as this crystal's is often half the real one, or less."]}, "run_times": {"relaxation_and_ground_state": ["The learned potential PET-MAD, first guess at the structure, which DFT may not use (8 atoms): 10 s on 4 vCPUs (AMD EPYC).", "Our DFT code, r²SCAN+rVV10 single point, 5 runs (8 atoms): from 6 s (80 k-points, light settings) to 34 s (80 k-points, spin-polarised, light settings) on 4 vCPUs (AMD EPYC), summing to 81 s.", "Our DFT code, r²SCAN+rVV10 relaxation (8 atoms, 120 k-points, 21 steps): 2.3 min on 4 vCPUs (AMD EPYC).", "Our DFT code, r²SCAN+rVV10 relaxation (8 atoms, 240 k-points, 2 steps): 16 s on 16 vCPUs (Intel Xeon).", "Our DFT code, r²SCAN+rVV10 single point with band energies (8 atoms, 128 k-points, bands at 148 k-points): 10 s on 16 vCPUs (Intel Xeon).", "Our DFT code, r²SCAN+rVV10 single point with band energies, 2 runs (8 atoms, 128 k-points): 9 s (bands at 7 k-points) and 23 s (bands at 32 k-points) on 4 vCPUs.", "Our DFT code, r²SCAN+rVV10+SOC single point with band energies, 2 runs (8 atoms, 80 k-points): 13 s (bands at 11 k-points) and 2.1 min (with a search for the band edges over many further k-points) on 16 vCPUs.", "Together these used 62 vCPU-minutes."]}}